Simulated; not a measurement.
{"formula": "ScZr3Al8", "space_group": "P3m1", "property": "electric field gradients and quadrupole couplings", "method": {"name": "r²SCAN", "program": "dft", "known_error": "In our tests on 74 crystals, 83 quadrupole couplings of various elements lay typically 10% from the measured ones, and within 25% four times in five, though small ones can be far off."}, "notes": ["The gradients are for atoms at rest. Vzz is the tensor's principal value of largest size. A coupling is the size of eQVzz/h, for the isotope's tabulated quadrupole moment Q (Stone, IAEA, INDC(NDS)-0833, 2021). A site's number counts its element's sites in the structure's order."], "caution": "Some of these results are doubtful; see the notes after them.", "structure": {"cell": {"a": 5.288, "c": 8.747}, "sites": [["Sc", "1a", 0, 0, 0], ["Zr", "1a", 0, 0, 0.3685], ["Zr", "1b", "1/3", "2/3", 0.4991], ["Zr", "1b", "1/3", "2/3", 0.8664], ["Al", "1c", "2/3", "1/3", 0.4333], ["Al", "1c", "2/3", "1/3", 0.9339], ["Al", "3d", 0.4958, 0.5042, 0.1849], ["Al", "3d", 0.8372, 0.1628, 0.6825]], "relaxed_in": "r²SCAN", "starting_structure": "a calculated one from the Alexandria database"}, "values": {"sites": {"Sc": {"Vzz_1e21_V_per_m2": -0.91, "asymmetry": 0.0, "isotope": "45Sc", "quadrupole_coupling_size_MHz": 4.84, "highest_NQR_line_MHz": 1.04}, "Zr1": {"Vzz_1e21_V_per_m2": -0.33, "asymmetry": 0.0, "isotope": "91Zr", "quadrupole_coupling_size_MHz": 1.41, "highest_NQR_line_MHz": 0.424}, "Zr2": {"Vzz_1e21_V_per_m2": -1.71, "asymmetry": 0.0, "isotope": "91Zr", "quadrupole_coupling_size_MHz": 7.27, "highest_NQR_line_MHz": 2.18}, "Zr3": {"Vzz_1e21_V_per_m2": -3.21, "asymmetry": 0.0, "isotope": "91Zr", "quadrupole_coupling_size_MHz": 13.7, "highest_NQR_line_MHz": 4.1}, "Al1": {"Vzz_1e21_V_per_m2": 1.53, "asymmetry": 0.0, "Vzz_axis": "along c", "isotope": "27Al", "quadrupole_coupling_size_MHz": 5.43, "highest_NQR_line_MHz": 1.63}, "Al2": {"Vzz_1e21_V_per_m2": 1.62, "asymmetry": 0.0, "Vzz_axis": "along c", "isotope": "27Al", "quadrupole_coupling_size_MHz": 5.73, "highest_NQR_line_MHz": 1.72}, "Al3": {"Vzz_1e21_V_per_m2": 0.54, "asymmetry": 0.65, "Vzz_axis": "at right angles to c", "isotope": "27Al", "quadrupole_coupling_size_MHz": 1.91, "highest_NQR_line_MHz": 0.535}, "Al4": {"Vzz_1e21_V_per_m2": -0.6, "asymmetry": 0.85, "Vzz_axis": "at right angles to c", "isotope": "27Al", "quadrupole_coupling_size_MHz": 2.11, "highest_NQR_line_MHz": 0.573}}}, "ground_state": {"method": "r²SCAN", "program": "dft", "energy_above_hull_meV_per_atom": 6, "magnetic_order": "none"}, "notes_on_the_results": {"notes": ["By Löwdin's projections, Al1's p orbital along the axis of Vzz holds 0.64 electrons, and the two across it 0.83 each on average; Al2's p orbital along the axis of Vzz holds 0.64 electrons, and the two across it 0.86 each on average; Al4's p orbital along the axis of Vzz holds 0.85 electrons, and the two across it 0.77 each on average. These counts move charge from anions to cations, so they compare only between sites with like neighbours, and to about 0.03 electron. In our tests such counts followed large changes of a gradient, but not always those of about 10%.", "At Sc, Zr1, Zr2 and Zr3, a coarser mesh of k-points may change the gradient by up to a quarter, or by 0.04 × 10²¹ V/m² where it is small.", "Where the asymmetry is near 1, Vzz's sign and axis say little."]}, "run_times": {"this_property": ["r²SCAN single point with electric field gradients (12 atoms, 1,125 k-points): 9 s on 16 vCPUs (AMD EPYC).", "r²SCAN single point with electric field gradients (12 atoms, 450 k-points): 22 s on 4 vCPUs (AMD EPYC).", "r²SCAN single point (12 atoms, 450 k-points): 26 s on 4 vCPUs (AMD EPYC).", "Together these used 5.6 vCPU-minutes."]}}